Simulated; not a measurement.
{"fragment": "cyclo[C(CH2C)CHCHCHCH]", "formula": "C7H6", "face": "Ir(100)", "about": "Part of a network of reactions for the thermal atomic layer deposition of Ir on itself. The slab was cut from the crystal at rev-vdW-DF2's lattice (a = 3.859 Å), and is 7.7 Å thick, with its lowest 60% of atoms held. In rev-vdW-DF2 its surface energy is 22% above that of the lowest face that was tried, (111). In rev-vdW-DF2's tests of this slab with Cl, CO and an adatom, a finer k-mesh than the energies' moved an energy of adsorption by up to 0.009 eV (0.5%), a wider cell (where the site was the same) by 0.02 eV (0.9%), and more held layers by 0.06 eV (3.3%), where the percentages are of those energies' mean size. This face is as it was cut. A real clean Ir(100) takes on a denser, nearly hexagonal top layer, which many adsorbates undo, and which wasn't calculated.", "method": "Plane-wave PAW DFT. rev-vdW-DF2 made the structures and vibrations, from starts that learned potentials proposed, and r²SCAN+rVV10, optB88-vdW and RPBE are single points on those structures. optB88-vdW is close kin to rev-vdW-DF2, so their agreement shows little, and RPBE has no dispersion, so it binds large fragments too weakly. A star marks what is adsorbed. Each fragment is alone in its cell on a clean face, where a film that grows is crowded and rough. Energies are electronic, with no zero-point energy unless they say so. The slab is Ir80, with its lowest 48 atoms held, in a cell of 1.19 nm² by 25 Å, with a dipole correction. Its k-mesh is 2×2 shifted for structures and 3×3 shifted for energies, which are extrapolated from a Gaussian smearing of 0.2 eV. Each energy had a search for lower electronic states. rev-vdW-DF2's also tested for a magnet, and the other methods have spin only where it found one. Free molecules and solids were relaxed in rev-vdW-DF2 too, in cells and meshes of their own, and each method has one cutoff for them and the slab. Atoms count as bonded within 1.22 times the sum of their covalent radii plus 0.1 Å, and hollows of different stacking aren't told apart. Wavenumbers are with the slab held still, so by the reduced mass the stretch of a bond to one of its atoms is too low, by up to about half where that atom is much the lighter.", "search": "The learned potential PET-MAD relaxed 112 starts, which were made by docking it at random sites. It then tried 96 changes to the lowest. Another learned potential relaxed 144 more starts. DFT relaxed 2 of the proposed structures.", "known_errors": ["Against 9 binding energies of H, O and small molecules on Ru, Rh and Ir, derived from measurements, the mean absolute error was 0.33 eV (29% of the mean size) in rev-vdW-DF2, 0.49 (43%) in r²SCAN+rVV10, 0.33 (29%) in optB88-vdW and 0.29 (25%) in RPBE. In rev-vdW-DF2, all of them were too strong. RPBE's error is mostly that of NH₃ and two alkanes, which it binds too weakly or not at all. In rev-vdW-DF2, 7 differences between them of over 0.2 eV (0.61 on average) were 25% off, and 100% had the right sign. So rev-vdW-DF2 missed our pass mark (0.2 eV and 25%, with differences under 50% off and 85% right in sign). Trends between faces are barely tested. No measured case had a halogen, a precursor or a large ligand, or was on Mo or a compound.", "A random 75 early fragments were searched again, about three times as hard and from another seed. In rev-vdW-DF2 that found a state over 0.1 eV lower (3% of a mean formation energy) in 6 of them, by at most 0.8 eV. The larger ones among them had had about 50 to 65 starts on PET-MAD, where later ones have 112."], "first_starts_that_became_something_else_on_PET-MAD": {"cyclo[C(CH2C)CCHCHCH]* + H*": 8, "cyclo[C(CH2C)CHCCHCH]* + H*": 7, "[CH]1[CH][CH]2[C]3[CH2][C]32[CH]1*": 4, "cyclo[C(CHC)CHCHCHCH]* + H*": 3, "others": 7}, "formation_energy_eV": {"reaction": "7 CH4(g) → cyclo[C(CH2C)CHCHCHCH]* + 11 H2(g)", "rev-vdW-DF2": 4.69, "r²SCAN+rVV10": 5.28, "optB88-vdW": 4.87, "RPBE": 7.31, "range": "2.62 eV, 47% of their mean size (0.59 eV without RPBE)", "signs": "agree"}, "in_rev-vdW-DF2": {"bonded": "C to 2 Ir; C to 1 Ir (×4)", "bonds_to_the_slab_Å": {"C1–Ir(s)": [1.93, 1.93], "C6–Ir(s)": [2.17], "C8–Ir(s)": [2.15], "C10–Ir(s)": [2.15], "C12–Ir(s)": [2.17]}, "own_bonds_Å": {"C1–C2": 1.49, "C2–C5": 1.52, "C5–C6": 1.45, "C6–C8": 1.5, "C8–C10": 1.51, "C5–C12": 1.45, "C10–C12": 1.5}, "bader_charge_e": -0.34, "bader_charges_e": {"C1": -0.31, "C2": 0.07, "C5": -0.07, "C6": -0.09, "C8": -0.09, "C10": -0.09, "C12": -0.09}, "work_function_eV": {"clean": 5.81, "with_it": 4.66}, "d_band_centre_of_the_bonded_atoms_when_clean_eV": -2.02, "largest_move_of_a_slab_atom_Å": 0.12, "wavenumbers_cm-1": "115 152 159 278 328 392 416 430 504 512 583 615 671 741 812 816 840 879 897 902 920 946 1008 1092 1105 1123 1195 1209 1218 1245 1304 1348 1408 2929 2980 3005 3016 3061 3062", "poses_and_their_eV_above_it_on_the_structures_mesh": [["C to 2 Ir; C to 1 Ir (×4)", 0.0], ["C to 4 Ir; C to 1 Ir (×5)", 0.44]], "structure_Å": "C1 0.00 0.00 1.40; C2 0.00 0.80 2.66; H3 -0.90 0.59 3.26; H4 0.90 0.59 3.26; C5 0.00 2.25 2.22; C6 -1.19 3.08 2.11; H7 -2.11 2.81 2.64; C8 -0.75 4.50 2.02; H9 -1.25 5.23 2.67; C10 0.76 4.50 2.02; H11 1.26 5.23 2.67; C12 1.19 3.07 2.11; H13 2.11 2.80 2.64; Ir(s) -1.38 -0.42 0.11; Ir(s) 1.38 -0.42 0.12; Ir(s) -1.41 2.37 0.07; Ir(s) -1.36 5.06 0.03; Ir(s) 1.36 5.06 0.03; Ir(s) 1.41 2.37 0.07"}, "run_times": ["a search for a fragment's poses with the learned potential PET-MAD (93 atoms): 1,037 s on 16 vCPUs (Intel Xeon).", "relaxations with a learned potential, and not DFT (93 atoms): 26 s on one shared H100.", "rev-vdW-DF2 relaxation of a slab, 3 runs (80 to 93 atoms): 58 to 390 s each on 16 vCPUs (AMD EPYC, Intel Xeon).", "rev-vdW-DF2 single point on a slab, with a search for lower electronic states, 3 runs (80 to 93 atoms): 29 to 641 s each on 16 vCPUs (AMD EPYC).", "r²SCAN+rVV10 single point on a slab, with a search for lower electronic states, 2 runs (80 to 93 atoms): 193 to 216 s each on 16 vCPUs (AMD EPYC).", "optB88-vdW single point on a slab, with a search for lower electronic states, 2 runs (80 to 93 atoms): 49 to 95 s each on 16 vCPUs (AMD EPYC).", "RPBE single point on a slab, with a search for lower electronic states, 2 runs (80 to 93 atoms): 56 to 107 s each on 16 vCPUs (AMD EPYC, Intel Xeon).", "rev-vdW-DF2 force constants of an adsorbate by finite differences in the DFT code, 3 runs (93 atoms): 562 to 2,020 s each on 16 vCPUs (AMD EPYC, Intel Xeon)."]}